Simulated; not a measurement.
{"formula": "ZrCl3", "space_group": "P6_3/mcm", "property": "relaxed structure and ground state", "method": {"name": "revPBE+D3", "program": "dft", "in_general": "The crystal is relaxed with density functional theory in a plane-wave PAW code, using revPBE+D3, with spin. That is revPBE, a GGA functional, with the D3(BJ) correction for dispersion forces. DFT starts from a learned potential's guess (PET-MAD or PET-OMat) where that lies near the starting structure, and from the starting structure too where the guess goes far. A few collinear magnetic orders are tried wherever a moment survives, and the relaxation keeps the starting symmetry unless such an order lowers it. All this is at 0 K, for perfectly ordered crystals, without zero-point energy, spin–orbit coupling or a Hubbard U.", "caveats": ["This is the usual hexagonal ZrCl₃. We have no sound measured structure of a monoclinic one."]}, "values": {"volume_Å3_per_atom": 25.46, "density_g_per_cm3": 3.22, "formation_energy_eV_per_atom": -1.86, "band_gap_eV": 0.0, "magnetic_order": "none"}, "structure": {"cell": {"a": 6.259, "c": 6.003}, "sites": [["Zr", "2b", 0, 0, 0], ["Cl", "6g", 0.3285, 0, 0.25]], "relaxed_in": "revPBE+D3", "starting_structure": "a calculated one from the Materials Project", "before_relaxation": {"space_group": "P6_3/mcm", "cell": {"a": 6.536, "c": 6.049}, "sites": [["Zr", "2b", 0, 0, 0], ["Cl", "6g", 0.3141, 0, 0.25]]}}, "notes_on_the_results": {"notes": ["Relaxed ZrCl₃: space group P6_3/mcm, 8 atoms in the primitive cell, 25.46 Å³ per atom, 3.22 g/cm³", "Neighbours: Zr has 6 Cl at 2.55 Å and 2 Zr at 3.00 Å [ZrCl₆ octahedron]. Cl has 2 Zr at 2.55 Å (72° apart).", "The strongest bonds, judged by their lengths, form chains, and the shortest contact between those is Cl–Cl at 3.64 Å.", "Formation energy: −1.860 eV per atom, from hcp Zr (space group P6_3/mmc) and Cl₂ molecules.", "Magnetism: no moments. No lower state came from starting with parallel or opposed spins. Pairing the atoms along its chains wasn't tried, and may give a lower state.", "Band gap (revPBE+D3): none, as the valence and conduction bands overlap, by at least 0.13 eV."]}, "run_times": {"this_calculation": ["revPBE+D3 single point, 12 runs: from 13 s (8 atoms, 1,728 k-points, light settings) to 3.4 min (16 atoms, 864 k-points, spin-polarised, light settings) on 4 vCPUs (Intel Xeon), summing to 15 min.", "revPBE+D3 relaxation, 2 runs (8 atoms): 1.8 min (3,072 k-points, 2 steps) and 2.2 min (1,728 k-points, 7 steps) on 4 vCPUs (Intel Xeon).", "revPBE+D3 single point with band energies, 3 runs (8 atoms, 2,401 k-points): from 40 s (bands at 472 k-points) to 2.9 min (bands at 8 k-points) on 4 vCPUs (Intel Xeon), summing to 4.3 min.", "s-dftd3, D3 dispersion energies at several volumes (8 atoms): 1 s on 4 vCPUs (AMD EPYC).", "Together these used 92 vCPU-minutes."]}}